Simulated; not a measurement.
{"formula": "Fe6Zn2CN", "space_group": "C2/m", "property": "magnetic moments under pressure", "method": {"name": "r²SCAN, from cells of slightly less and more volume with the shape and atoms relaxed, at 0 K", "program": "dft", "known_error": "In our tests of r²SCAN on three strongly magnetic metals, the net moment's fall with pressure was within 12% of the measured one in two of them, but three times too small in YFe₂, and in 29 crystals whose d ln m/d ln V was 1 or more, another meta-GGA found no magnetic order in half, and typically differed by a factor of two in the rest."}, "notes": ["The remaining notes are on the crystal's structure and ground state.", "r²SCAN can give a metal moments that are too large, or that the real one lacks, and can choose the wrong order."], "caution": "The crystal's structure or ground state is in some doubt; see the notes after the results.", "structure": {"cell": {"a": 5.55, "b": 5.291, "c": 7.66, "beta": 93.73}, "sites": [["Fe", "4e", 0.25, 0.25, 0], ["Fe", "4f", 0.25, 0.25, 0.5], ["Fe", "4i", 0.0012, 0, 0.7496], ["Zn", "4i", 0.498, 0, 0.2474], ["C", "2a", 0, 0, 0], ["N", "2c", 0, 0, 0.5]], "relaxed_in": "r²SCAN", "starting_structure": "a calculated one, made by putting other elements into a structure from the Materials Project or the Crystallography Open Database and relaxing it with the learned potential PET-OMat"}, "values": {"log_moment_slope_with_log_volume": 0.87, "hydrostatic_bulk_modulus_GPa": 163}, "ground_state": {"method": "r²SCAN", "program": "dft", "energy_above_hull_meV_per_atom": 62, "magnetic_order": "antiferromagnetic"}, "notes_on_the_results": {"notes": ["With 2% less and more volume (steps of 0.02 in ln V), and the shape and atoms relaxed, in the same magnetic order, the pressure changes by +3.40 and −3.12 GPa, which is a bulk modulus of 163 GPa. Each 1% of volume changes a by 0.39%, b by 0.29% and c by 0.33%, and the angles too.", "The integral of the spin density's size, which is 1.67 μB per atom, changes by −1.78% when squeezed and by +1.71% when stretched, so d ln m/d ln V is 0.87.", "The remaining notes are on the crystal's structure and ground state.", "The crystal's relaxation began in space group P4/mmm with 10 atoms in the primitive cell, and didn't keep that symmetry.", "Against the structure on which the magnetic orders were first compared, the lowest one's relaxation strains the crystal by up to 5.2%."]}, "run_times": {"this_property": ["r²SCAN relaxation in a fixed cell, 7 runs (20 atoms, 420 k-points, spin-polarised): from 64 s (3 steps) to 85 s (4 steps) on 16 vCPUs (AMD EPYC), summing to 8.3 min."]}}